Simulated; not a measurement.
{"formula": "BiTeO4F", "space_group": "C2/m", "property": "electric field gradients and quadrupole couplings", "method": {"name": "r²SCAN", "program": "dft", "known_error": "In our tests on 74 crystals, 83 quadrupole couplings of various elements lay typically 10% from the measured ones, and within 25% four times in five, though small ones can be far off."}, "notes": ["The gradients are for atoms at rest. Vzz is the tensor's principal value of largest size. A coupling is the size of eQVzz/h, for the isotope's tabulated quadrupole moment Q (Stone, IAEA, INDC(NDS)-0833, 2021, and for Bi arXiv:2503.19488). A site's number counts its element's sites in the structure's order. The gradients are calculated with harder PAW data than usual, which can change the gradients at elements other than Bi by about a tenth.", "Spin–orbit coupling is left out, which can move the gradients at and beside Bi and Te. In our tests it moved some heavy elements' by next to nothing, and Bi's in Bi₂Se₃ by over half.", "The remaining notes are on the crystal's structure and ground state.", "With spin–orbit coupling a gap in r²SCAN is usually too narrow, so it needn't be nearer the real one than the gap without."], "values": {"sites": {"Bi": {"Vzz_1e21_V_per_m2": -9.0, "asymmetry": 0.57, "Vzz_axis": "along a (towards a neighbouring F)", "isotope": "209Bi", "quadrupole_coupling_size_MHz": 91.8, "highest_NQR_line_MHz": 14.9}, "Te": {"Vzz_1e21_V_per_m2": 5.42, "asymmetry": 0.8}, "O1": {"Vzz_1e21_V_per_m2": 16.5, "asymmetry": 0.02, "isotope": "17O", "quadrupole_coupling_size_MHz": 10.2, "highest_NQR_line_MHz": 3.06}, "O2": {"Vzz_1e21_V_per_m2": 17.1, "asymmetry": 0.06, "isotope": "17O", "quadrupole_coupling_size_MHz": 10.6, "highest_NQR_line_MHz": 3.17}, "O3": {"Vzz_1e21_V_per_m2": 14.7, "asymmetry": 0.29, "isotope": "17O", "quadrupole_coupling_size_MHz": 9.09, "highest_NQR_line_MHz": 2.68}, "F": {"Vzz_1e21_V_per_m2": 7.78, "asymmetry": 0.35}}}, "structure": {"cell": {"a": 9.622, "b": 7.41, "c": 7.114, "beta": 106.3}, "sites": [["Bi", "4i", 0.2, 0, 0.1308], ["Te", "4i", 0.3516, 0, 0.7062], ["O", "4i", 0.2223, 0, 0.4648], ["O", "4i", 0.4599, 0, 0.2865], ["O", "8j", 0.1889, 0.3136, 0.1485], ["F", "4i", 0.0209, 0, 0.8316]], "relaxed_in": "r²SCAN", "starting_structure": "a calculated one from the Alexandria database"}, "ground_state": {"method": "r²SCAN", "program": "dft", "energy_above_hull_meV_per_atom": 138, "magnetic_order": "none"}, "notes_on_the_results": {"notes": ["By Löwdin's projections, Bi's p orbital along the axis of Vzz holds 0.45 electrons, and the two across it 0.45 each on average. These counts move charge from anions to cations, so they compare only between sites with like neighbours, and to about 0.03 electron. In our tests an imbalance of under 0.2 electron followed the gradient poorly.", "The remaining notes are on the crystal's structure and ground state.", "Without spin–orbit coupling, a wide gap in r²SCAN of an oxide of Bi is typically within about 10% of the measured edge of absorption."]}, "run_times": {"this_property": ["r²SCAN single point with electric field gradients (14 atoms, 180 k-points, 800 eV cutoff): 10 s on 16 vCPUs (AMD EPYC).", "r²SCAN single point (14 atoms, 180 k-points): 9 s on 16 vCPUs (AMD EPYC).", "Together these used 5.1 vCPU-minutes."]}}